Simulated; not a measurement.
{"title": "Further dissociation, on bare monoclinic HfO₂(-111): first ZnEt₂ dissociates at its bond to Et; and in this step the fragment gives Et to the face", "sort": "further dissociation", "process": "Steps of this sort occur in chemical vapour and atomic layer deposition. These molecules and this surface are one of many combinations that were calculated for comparison, and need not be a working process.", "equation": "ZnEt* → Zn* + Et*", "notation": "A star marks what is bound to the surface. Et is ethyl.", "surface": "bare monoclinic HfO₂(-111), carrying the product of ZnEt₂ → ZnEt* + Et*. Its Zn atom is bonded to one O of the face's own", "molecules": ["ZnEt₂, diethylzinc (DEZ)"], "series": [{"series": "on several surfaces: first ZnEt₂ dissociates at its bond to Et; and in this step the fragment gives Et to the face", "what_changes": "the surface", "here": "bare monoclinic HfO₂(-111)"}, {"series": "on bare monoclinic HfO₂(-111): ZnEt₂ loses one Et after another, the first as it arrives from the gas", "what_changes": "the number of ligands already lost", "here": 1}], "method": {"slab": "The slab was cut from the bulk crystal, with 3 trilayers, of which the lowest is held. Its back is bare and relaxed. The cell has r²SCAN+rVV10's own lattice constants. For this record DFT relaxed all but the 36 held atoms of the slab's 123 (Hf₃₆ZnC₄H₁₀O₇₂), in a periodic cell of 11.87 by 12.09 Å at 114° (1.31 nm²) that is 27.5 Å high. Any DFT that went into making the slab beforehand, as for its lattice constants, was done in our DFT code, another plane-wave PAW code.", "dft": "Plane-wave PAW DFT in VASP 6.6.1, with a cutoff of 500 eV, the Γ point alone, Gaussian smearing of 0.01 eV and a dipole correction. The PAW datasets are VASP's C_GW_new, H_GW, Hf_sv_GW, O_GW_new and Zn_GW, whose projectors are applied in real space on slabs. Structures were converged on r²SCAN+rVV10's own forces, to 0.03 eV/Å unless a doubt says otherwise, by our optimiser, in which a learned potential only chooses the next point. Each energy is then a single point from a fresh start, with its total moment held at a whole number. Where a closed shell on a slab had orbitals that polarise easily, or a narrow gap, a start with opposed moments was tried too, and a triplet if that won, if the gap was narrow or, in r²SCAN+rVV10, if one atom had filled and empty levels close together. A molecule with a small gap was tried at other total moments. Other methods began from r²SCAN+rVV10's moments, and on a slab kept an open shell's total. The lowest state is given, and that search can miss a lower one. The values in HSE06-D3(BJ), rev-vdW-DF2 and RPBE are such single points on r²SCAN+rVV10's structures, and not those methods' own minima or saddles. RPBE has no dispersion term, so can put a state that dispersion binds, as it does a large adsorbed molecule, far too high. Short launches in RPBE start each run, seed its spins, and print the charges of r²SCAN+rVV10's orbitals, which they then hold still. Their energies and forces, of which VASP can warn, aren't used.", "search": "Paths were searched with the potential PET-MAD (PET-MAD-S 1.6, learned from r²SCAN without spin), with D3(BJ) added. From 6 choices of reacting atoms it relaxed 224 poses with the bonds half made, tried to climb from 34 of them to saddles, and drove the bonds from 20 other starts, and found 22 paths, repeats included. A second learned potential made 167 further searches for saddles. 5 of the lowest paths were then tried in DFT. The record gives one that runs downhill from the gas if there is one, and otherwise the lowest, preferring those without side reactions. A lower path, or another reaction altogether, may exist."}, "known_errors": ["This sort of step hasn't been checked against measurements. Where 17 of our saddles' energies from the gas were set against experiments, mostly for small molecules on silicon and metals, r²SCAN+rVV10 was off by 0.38 eV on average (70% of their mean size), and too low in 16. On the same structures the error was 0.30 eV (55%) in rev-vdW-DF2, 0.28 eV (51%) in RPBE. These checks, and any counts of repeated searches, are from calculations in our DFT code, another code. On our DFT code's structures for 81 cases, VASP's barriers and energies differed from that code's by a mean 0.016 eV in r²SCAN+rVV10 (1.4% of their mean size), by 0.009 eV or less in HSE06-D3(BJ) and RPBE (under 1%), and by 0.031 eV in rev-vdW-DF2 (3%). In the 38 quickest of 64 cases that were repeated whole, r²SCAN+rVV10's values differed by a median 0.013 eV (1%). But three of those searches ended with another path or site, and had values up to fourfold, or 1.5 eV, apart.", "In 97 random steps of this kind, searched with one potential, a second search with twice the tries found a path more than 0.1 eV lower, or one with no barrier, in 16, where barriers averaged 0.9 eV. Three slower ones hadn't ended, and neither search can find a mechanism that wasn't among its routes.", "In our DFT code, a finer k-mesh moved barriers and reaction energies by under 0.01 eV on average (under 1%), and by 0.17 eV at most.", "Energies are electronic ones, extrapolated to no smearing, with no zero-point, thermal or entropy terms and no spin–orbit coupling. They hold for this slab and coverage, and the slab's size wasn't varied for this case."], "reacting_bonds": {"site_and_mechanism": "towards a Hf atom bonded to six O, with the Zn brought to an O atom bonded to three Hf", "bonds_to_form": ["C111–Hf92", "Zn109–O104"], "bonds_to_break": ["Zn109–C111"], "bonds_free_to_break_or_stay": ["O104–Hf92"]}, "outcome": "No saddle was found, and the barrier is unknown. The atoms were dragged into the product's bonding, and fell out of it when they were let go.", "values": [{"quantity": "barrier", "definition": "No saddle was found, in r²SCAN+rVV10. The other methods didn't test that.", "eV": null}, {"quantity": "reaction energy to the lowest product found", "definition": "The same equation's energy, to the lowest product of a separate search over sites and conformers, which a learned potential proposed and DFT relaxed. No path to that product was calculated. This case's series take this value. Its route or site, before it relaxed: towards a Hf atom bonded to six O, with the Zn brought to an O atom bonded to three Hf. In it Hf89 is bonded to O94, O78, O87, O80, C111, O102 and O68; O102 is bonded to Zn109, Hf92 and Hf89; Zn109 is bonded to O107, O102 and O104; C111 is bonded to H115, H116, C110 and Hf89.", "eV": {"r²SCAN+rVV10": 2.25, "HSE06-D3(BJ)": 2.2, "rev-vdW-DF2": 2.37, "RPBE": 2.74}, "agreement": "The slab's 3 methods with dispersion agree on the sign, and span 0.17 eV, or 8% of r²SCAN+rVV10's value. RPBE, without dispersion, has the same sign as r²SCAN+rVV10."}], "notes": ["HSE06-D3(BJ)'s exact exchange is on VASP's coarser grid (PRECFOCK = Fast). "], "states": {"about": "All of these are r²SCAN+rVV10's, unless a key names another method. An atom's number is its place in the cell, and a bonded neighbour is any atom within about 1.3 times the sum of the covalent radii, which at a saddle can be a mere contact. Energies count from the surface before the step, with any arriving gas far away. A slab's gap and edges are those of the whole thin slab at its k-points, surface states and underside included, so they aren't the material's own. The dipole is the whole cell's, and is positive where its positive end is on top. Bader's charges are from VASP's smooth valence density, in basins that critic2 found, and in tests lay up to 0.23 e from those of our DFT code (about 6% of Si's, and 10% of H's). ", "in_order": [{"state": "the surface before the step", "is": "a minimum", "energy_eV": 0.0, "lengths_Å": {"C111–Hf92": 3.93, "Zn109–O104": 2.41, "Zn109–C111": 1.92, "O104–Hf92": 2.12}, "bonded_neighbours_Å": {"Hf92": "O71 2.01, O85 2.07, O104 2.12, O95 2.14, O102 2.23, O80 2.24", "O104": "Hf92 2.12, Hf83 2.16, Hf98 2.31", "Zn109": "O107 1.82, C111 1.92", "C111": "H115 1.09, H116 1.10, C110 1.53, Zn109 1.92"}, "bader_charges_e": {"Hf92": 2.63, "O104": -1.35, "Zn109": 0.94, "C111": -0.28}, "gap_eV": {"r²SCAN+rVV10": 3.06, "HSE06-D3(BJ)": 4.0}, "band_edges_from_the_vacuum_eV": {"r²SCAN+rVV10": {"highest_filled": -5.2, "lowest_empty": -2.13}, "HSE06-D3(BJ)": {"highest_filled": -5.75, "lowest_empty": -1.75}}, "dipole_e_Å": 0.15}, {"state": "the path's start", "is": "a minimum", "energy_eV": 0.19, "lengths_Å": {"C111–Hf92": 4.62, "Zn109–O104": 2.89, "Zn109–C111": 1.91, "O104–Hf92": 2.09}}, {"state": "the path's end", "is": "no minimum, but the point to which the atoms were dragged", "energy_eV": 1.46, "lengths_Å": {"C111–Hf92": 2.6, "Zn109–O104": 1.98, "Zn109–C111": 2.48, "O104–Hf92": 2.23}, "other_bonds_since_the_reactants": "Hf92–H116 formed"}]}, "structures": {"about": "Positions in Å of the reacting groups and the atoms that hold them, with the vacuum along +z. The slab is periodic in its plane, so two bonded atoms may be printed a cell apart. The minima and saddles are r²SCAN+rVV10's.", "the path's start": "O71 5.16 10.22 11.63; O80 3.08 11.03 12.80; Hf83 2.09 9.08 13.21; O85 7.11 11.15 13.56; Hf92 5.12 10.58 13.60; O95 6.34 8.83 13.85; Hf98 5.09 7.15 13.88; O102 4.50 12.62 14.23; O104 3.91 9.05 14.35; O107 1.17 9.99 14.79; Zn109 2.15 10.35 16.24; C110 2.42 11.62 18.84; C111 3.18 10.80 17.79; H115 3.54 9.86 18.22; H116 4.06 11.35 17.44"}, "run_times": ["search for the lowest product with the learned potential PET-MAD and D3(BJ), 2 runs (123 atoms): 522 to 683 s each on 16 vCPUs (AMD EPYC, Intel Xeon).", "first guesses at the step's saddles with the learned potential PET-MAD and D3(BJ), 2 runs (123 atoms): 391 to 602 s each on 16 vCPUs (AMD EPYC, Intel Xeon).", "relaxations with a learned potential, and not DFT, 2 runs (123 atoms): 61 to 78 s each on one shared H100.", "checks of the proposed structures with the learned potential PET-MAD and D3(BJ), 3 runs (123 atoms): 26 to 181 s each on 8 vCPUs (AMD EPYC, Intel Xeon).", "r²SCAN+rVV10 relaxation in VASP, with the learned potential PET-MAD choosing the steps, 10 runs (108 to 123 atoms): 787 to 4,146 s each on 32 vCPUs (AMD EPYC).", "r²SCAN+rVV10 single point in VASP, after a rough start in RPBE, 12 runs (108 to 123 atoms): 474 to 794 s each on 32 vCPUs (AMD EPYC, Intel Xeon).", "r²SCAN+rVV10 relaxation of a molecule in VASP, with the learned potential PET-MAD choosing the steps, 3 runs (15 atoms): 373 to 7,446 s each on 8 vCPUs (AMD EPYC).", "r²SCAN+rVV10 single point of a molecule in VASP, after a rough start in RPBE (15 atoms): 295 s on 8 vCPUs (AMD EPYC).", "search for the step's paths with the learned potential PET-MAD and D3(BJ) (123 atoms): 3,206 s on 16 vCPUs (Intel Xeon).", "searches for saddles and their ends with a learned potential, and not DFT, 3 runs (123 atoms): 29 to 184 s each on one shared H100.", "turning groups about their bonds, with no energies: 4 s on 4 vCPUs (Intel Xeon).", "r²SCAN+rVV10 search for saddles and their ends in VASP, with the learned potential PET-MAD choosing the steps (123 atoms): 86,422 s on 32 vCPUs (AMD EPYC).", "rev-vdW-DF2 single point in VASP, after a rough start in RPBE, 2 runs (123 atoms): 542 to 582 s each on 16 vCPUs (AMD EPYC, Intel Xeon).", "RPBE single point in VASP, after a rough start in RPBE, 2 runs (123 atoms): 484 to 887 s each on 16 vCPUs (AMD EPYC).", "HSE06-D3(BJ) single point in VASP, after a rough start in RPBE, 2 runs (123 atoms): 1,638 to 1,760 s each on 32 vCPUs (AMD EPYC).", "r²SCAN+rVV10 force constants by finite differences in VASP (123 atoms): 16,917 s on 32 vCPUs (AMD EPYC)."]}